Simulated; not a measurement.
{"formula": "Cu2HgSiS4", "space_group": "Pmn2_1", "property": "point defect", "of": {"defect": "Ni on Cu's site"}, "method": {"name": "DD-RSH-CAM supercell at one k-point, with the atoms held where r²SCAN left them after a search in PBEsol, and corrected for its size", "program": "VASP 6.6.1, with our DFT code for the band gap and the permittivities, and pydefect 0.10.1 for the correction", "known_error": "Only four levels of V to Ni in semiconductors were checked, which were 0.5 eV from measured ones on average and up to 1.2."}, "notes": ["Charges from +3 to −1 were calculated, in a supercell of 64 atoms whose images lie 11.8 Å apart. There, at one mean-value k-point, away from Γ, VASP relaxed 22 defect structures with PBEsol, and then, with r²SCAN, the best at each charge that the defect held. A relaxation stops, often at its first step in the second functional, once it is predicted to gain under 4 meV more in the first or 8 meV in the second, and that gain is counted. One that runs out of steps may have up to 50 meV left. The size correction (after Kumagai and Oba) uses a static permittivity of 10.2 to 15.0 by axis.", "Where Ni has a partly filled d or f shell, its levels are less sure, since its structures and spins are r²SCAN's, and a hybrid too can misplace such a shell.", "Only the nearest neighbours are listed, so longer bonds may be left out.", "The remaining notes are on the crystal's structure and ground state.", "r²SCAN puts Cu's and Ag's filled d levels too high, so such a compound's gap is typically 0.6 to 1.1 eV too narrow, and can close."], "structure": {"cell": {"a": 7.609, "b": 6.447, "c": 6.266}, "sites": [["Cu", "4b", 0.2489, 0.1734, 0], ["Hg", "2a", 0, 0.3478, 0.4948], ["Si", "2a", 0, 0.6813, 0.0055], ["S", "2a", 0, 0.3576, 0.0893], ["S", "2a", 0, 0.7116, 0.6647], ["S", "4b", 0.2228, 0.8407, 0.1362]], "relaxed_in": "r²SCAN", "starting_structure": "a calculated one from the Materials Project"}, "values": {"host_band_gap_eV": 2.14, "stable_charges": [1, 0], "transition_levels": [{"charges": "+1/0", "above_valence_band_eV": 1.93, "below_conduction_band_eV": 0.22}]}, "ground_state": {"method": "r²SCAN", "program": "our DFT code", "energy_above_hull_meV_per_atom": 0, "magnetic_order": "none"}, "notes_on_the_results": {"notes": ["VASP then ran DD-RSH-CAM on three of the defect's structures and on the perfect cell, with the atoms held. Those are the states that were stable in r²SCAN or might become so, and the hybrid hasn't tested any other charge. The valence-band top is the perfect cell's highest level, moved by r²SCAN's step from its k-point to the true top, and the gap of 2.1 eV is DD-RSH-CAM's by our DFT code. These values leave out spin–orbit coupling, which hardly changes the ground state's gap. DD-RSH-CAM's share of exact exchange falls from 100% at short range to 12% at long range, which is the inverse of the crystal's electronic permittivity, and is half way between at 0.4 Å. In our tests DD-RSH-CAM gives Cu₂O its measured gap, but makes those of CuCl, CuBr and CuI 0.5 to 0.8 eV too wide.", "As the Fermi level rises through the gap, the defect's charge goes from +1 to 0. (+1/0) lies 1.93 eV above the valence-band top and 0.22 eV below the conduction-band bottom. No negative state was found to be stable in the gap.", "Counting from the valence-band top, the study from r²SCAN's energies, in HSE06's gap of 1.6 eV, has (+1/0) at 0.86 eV; (0/−1) at 1.60 eV. That puts (+1/0) 0.78 eV and (0/−1) 0.04 eV below HSE06's conduction-band bottom.", "At a charge of +1, with two unpaired electrons and 95% of the atoms' spin on one Ni, it has 4 S at 2.27 to 2.30 Å, where Cu had 4 S at 2.30 Å. At a charge of 0, with one unpaired electron and 98% of the atoms' spin on one Ni, it has 4 S at 2.26 to 2.28 Å, where Cu had 4 S at 2.30 Å."]}, "run_times": {"this_property": ["Our DFT code, r²SCAN DFPT permittivity and Born charges with their ground state (16 atoms, 120 k-points, 504-point k-mesh for the density and further k-points of its own for the field's response): 2.1 min on 16 vCPUs (AMD EPYC).", "Our DFT code, RPA@r²SCAN dielectric matrix at one q-point with its ground state (16 atoms, 2 k-points, 1,283 empty bands, 150 eV screening cutoff): 33 s on 16 vCPUs (AMD EPYC).", "Our DFT code, DD-RSH-CAM single point (16 atoms, 54 k-points): 2.3 min on 16 vCPUs (AMD EPYC).", "Our DFT code, DD-RSH-CAM's screened stand-in single point with band energies (16 atoms, 54 k-points, bands at 2 k-points): 2.5 min on 16 vCPUs (AMD EPYC).", "Our DFT code, r²SCAN single point (16 atoms, 36 k-points): 13 s on 4 vCPUs (AMD EPYC).", "Our DFT code, HSE06 single point with band energies (16 atoms, 54 k-points, bands at 2 k-points): 2.4 min on 16 vCPUs (AMD EPYC).", "Our DFT code, r²SCAN single point with band energies (16 atoms, 64 k-points, bands at 4 k-points): 13 s on 4 vCPUs (AMD EPYC).", "Our DFT code, r²SCAN DFPT Γ-point phonons, permittivity and Born charges with their ground state (16 atoms, 120 k-points, 504-point k-mesh for the density and further k-points of its own for the field's response): 3.1 min on 16 vCPUs (AMD EPYC).", "pydefect, finite-size charge corrections, 23 runs: 2 s each on 4 vCPUs, summing to 46 s.", "Its runs, timed or not, include those on the perfect crystal, and the semilocal search for the defect's structures."]}}